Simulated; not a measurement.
{"formula": "Sc2Te3", "space_group": "P-1", "property": "effective masses", "method": {"name": "r²SCAN+rVV10 without spin–orbit coupling or phonons, as the bare bands' conductivity masses, averaged over each edge's carriers at 300 K", "program": "The DFT code and BoltzTraP2 26.3.1", "known_error": "In our tests against HSE06 with spin–orbit coupling, r²SCAN's mean masses were 8% off for the electrons of 12 semiconductors and 13% off for the holes of nine, which were mostly too light."}, "notes": ["A carrier's mass is the harmonic mean over directions.", "The distance to the next band is the least at one k-point, among the states within 0.1 eV of the edge.", "Spin–orbit coupling on its heavy atoms can change the masses markedly.", "Coordinates of k are in the reciprocal axes of the conventional cell.", "The remaining notes are on the crystal's structure and ground state.", "With spin–orbit coupling a gap in r²SCAN+rVV10 is usually too narrow, so it needn't be nearer the real one than the gap without."], "caution": "The crystal's structure or ground state is in some doubt; see the notes after the results.", "structure": {"cell": {"a": 7.132, "b": 7.134, "c": 13.719, "alpha": 94.88, "beta": 95.01, "gamma": 120.01}, "sites": [["Sc", "1a", 0, 0, 0], ["Sc", "1h", 0.5, 0.5, 0.5], ["Sc", "2i", 0.0821, 0.7492, 0.2458], ["Sc", "2i", 0.1693, 0.8359, 0.508], ["Sc", "2i", 0.3284, 0.6641, 0], ["Te", "2i", 0.042, 0.3739, 0.1272], ["Te", "2i", 0.1299, 0.1224, 0.3744], ["Te", "2i", 0.206, 0.5338, 0.6255], ["Te", "2i", 0.2926, 0.2917, 0.8751], ["Te", "2i", 0.3761, 0.0423, 0.1249], ["Te", "2i", 0.4507, 0.7869, 0.3745]], "relaxed_in": "r²SCAN+rVV10", "starting_structure": "a calculated one from the Materials Project"}, "values": {"electron_mass_mₑ": 0.73, "electron_masses_by_direction_mₑ": {"at 9° from the normal to the bc plane": 0.45, "at 4° from b": 0.58, "normal to the ab plane": 5.0}, "electron_density_of_states_mass_mₑ": 2.1, "effective_density_of_conduction_states_at_300_K_per_cm3": 7.8e+19, "conduction_bottom_at": "zone-boundary point k = (0.5, 0, −0.5)", "distance_to_the_next_conduction_band_eV": 0.03, "hole_mass_mₑ": 0.32, "hole_masses_by_direction_mₑ": {"at 3° from b": 0.26, "at 9° from the normal to the bc plane": 0.27, "normal to the ab plane": 0.49}, "hole_density_of_states_mass_mₑ": 0.46, "effective_density_of_valence_states_at_300_K_per_cm3": 7.9e+18, "valence_top_at": "Γ", "distance_to_the_next_valence_band_eV": 0.0}, "ground_state": {"method": "r²SCAN+rVV10", "program": "dft", "energy_above_hull_meV_per_atom": 0, "magnetic_order": "none"}, "notes_on_the_results": {"notes": ["The remaining notes are on the crystal's structure and ground state.", "The ground state's band edges weren't searched for again with spin–orbit coupling, so its gap with that may be too wide.", "In r²SCAN+rVV10, a gap as narrow as this crystal's is often half the real one, or less."]}, "run_times": {"this_property": ["r²SCAN+rVV10 single point with band energies, 5 runs (20 atoms, 60 k-points): from 37 s (bands at 56 k-points) to 79 s (bands at 320 k-points) on 16 vCPUs (AMD EPYC), summing to 5.6 min.", "BoltzTraP2, band interpolation and Boltzmann transport (20 atoms, 9 bands, 580 irreducible k-points): 5 s on 4 vCPUs (Intel Xeon).", "Together these used 90 vCPU-minutes."]}}